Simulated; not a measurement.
{"formula": "TiNBr", "space_group": "Pmmn", "property": "point defect", "of": {"defect": "O on N's site"}, "method": {"name": "r²SCAN+rVV10 supercell at one k-point, searched from several starting structures in PBEsol, corrected for its size, and set against HSE06's band edges", "program": "VASP 6.6.1, with our DFT code for the band edges and the permittivity, and pydefect 0.10.1 for the correction"}, "notes": ["Charges from +1 to −1 were calculated, in a supercell of 48 atoms whose images lie 10.3 Å apart. There, at one mean-value k-point, away from Γ, VASP relaxed nine defect structures with PBEsol, and then, with r²SCAN+rVV10, the best at each charge that the defect held. A relaxation stops, often at its first step in the second functional, once it is predicted to gain under 4 meV more in the first or 8 meV in the second, and that gain is counted. One that runs out of steps may have up to 50 meV left. The size correction (after Kumagai and Oba) uses a static permittivity of 5 to 78 by axis.", "Only the nearest neighbours are listed, so longer bonds may be left out."], "caution": "Some of these results are doubtful; see the notes after them.", "values": {"host_band_gap_eV": 1.6, "stable_charges": [1, 0], "further_charges_may_be_stable": true, "transition_levels": [{"charges": "+1/0", "above_valence_band_eV": 1.59, "below_conduction_band_eV": 0.01, "kind": "shallow donor"}], "formation_energy_with_fermi_level_at_valence_band_top_eV": {"+1": -1.64, "0": -0.05}, "formation_energy_with_fermi_level_in_mid_gap_eV": -0.84, "growth_for_these_energies": {"chemical_potentials_from_elements_at_0_K_eV": {"O": -3.48, "N": -0.86}, "in_equilibrium_with": ["solid TiBr₄ (structure by analogy)", "solid TiN from the Materials Project", "solid TiO₂ from the Materials Project"]}}, "structure": {"origin_choice": 2, "cell": {"a": 3.354, "b": 3.913, "c": 8.333}, "sites": [["Ti", "2a", 0.25, 0.25, 0.0903], ["N", "2b", 0.25, 0.75, 0.041], ["Br", "2b", 0.25, 0.75, 0.6718]], "relaxed_in": "r²SCAN+rVV10", "starting_structure": "a measured one from the Crystallography Open Database"}, "ground_state": {"method": "r²SCAN+rVV10", "program": "our DFT code", "energy_above_hull_meV_per_atom": 0, "magnetic_order": "none"}, "notes_on_the_results": {"notes": ["Aligned by the mean electrostatic potential, HSE06's valence-band top lies 0.35 eV below r²SCAN+rVV10's, and its conduction-band bottom 0.36 eV above r²SCAN+rVV10's, whose gap is 0.89 eV with the supercell's settings. Unless it is said below, a deep level stays put while those edges move, so its depth changes by that edge's shift.", "The level (+1/0) is shallow: no deeper state of its electron was found by a search that began in PBEsol, and a hydrogen-like model with a calculated band mass of 0.4 free-electron masses binds it by roughly 0.01 eV.", "At a charge of +1, it has 4 Ti at 2.06 Å, where N had 4 Ti at 2.00 Å.", "By these energies the crystal can't form from Br₂ and N₂ at 1000 K and 1 bar (−1.08 eV for Br and −1.03 eV for N), so the growth that needs the least of those gases is taken, whether or not it is the best.", "At a charge of −1 the extra electrons spread widely from each of the search's usual starting structures that settled in PBEsol, whose conduction band lies too low. So three distorted starting structures were relaxed again at a k-point where that band lies 0.66 eV higher. None gave a settled structure with those electrons localised in the gap. A DX centre isn't ruled out.", "When neutral it costs about nothing, so it mixes freely with the host.", "The remaining notes are on the crystal's structure and ground state.", "At its size, the gap in r²SCAN+rVV10 is typically 20 to 40% too narrow, by our tests, and can be under half the real one."], "on_the_method": {"known_error": "Twenty donors' levels were 0.15 eV from measured ones on average, but the seven deeper than 0.1 eV were 0.4 off and the worst 1.4; formation energies were 0.5 eV off for Schottky and Frenkel pairs, nearly all in halides, and a like calculation of neutral oxygen vacancies was 0.8 eV off."}}, "run_times": {"this_property": ["Our DFT code, r²SCAN single point, 2 runs (6 atoms): 5 s (336 k-points) and 7 s (80 k-points) on 4 vCPUs.", "Our DFT code, r²SCAN single point with band energies, 2 runs (6 atoms, 210 k-points): 4 s (bands at 12 k-points) and 13 s (bands at 219 k-points) on 4 vCPUs.", "Our DFT code, HSE06 single point (6 atoms, 128 k-points): 12 s on 16 vCPUs (Intel Xeon).", "Our DFT code, r²SCAN single point with band energies (6 atoms, 216 k-points, bands at 4 k-points): 7 s on 4 vCPUs (Intel Xeon).", "Our DFT code, r²SCAN DFPT Γ-point phonons, permittivity and Born charges with their ground state (6 atoms, 210 k-points, 1,666-point k-mesh for the density and further k-points of its own for the field's response): 2.3 min on 16 vCPUs (Intel Xeon).", "pydefect, finite-size charge corrections, 8 runs: 2 to 3 s each on 4 vCPUs, summing to 17 s.", "Its runs, timed or not, include those on the perfect crystal, and any on an element, but not those behind its hull of competing phases."]}}